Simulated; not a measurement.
{"formula": "Zr3O2", "space_group": "R-3c", "property": "band gap", "method": {"name": "HSE06, without phonons or spin–orbit coupling", "program": "dft", "known_error": "In our tests HSE06 closed several narrow gaps, of up to 0.3 eV, and an optical one of 0.75 eV. A zero can also be false where the real crystal has a lower symmetry."}, "notes": ["The calculation keeps the crystal's symmetry, so it could miss a gap that needs orbitals or charges to order, or atoms to pair."], "structure": {"cell": {"a": 5.603, "c": 15.866}, "sites": [["Zr", "18e", 0.3312, 0, 0.25], ["O", "12c", 0, 0, 0.1627]], "relaxed_in": "r²SCAN", "starting_structure": "a calculated one from the Alexandria database"}, "values": {"band_gap_eV": 0.0}, "ground_state": {"method": "r²SCAN", "program": "dft", "energy_above_hull_meV_per_atom": 64, "band_gap_eV": 0.0, "magnetic_order": "none"}, "run_times": {"this_property": ["HSE06 single point with band energies (10 atoms, 100 k-points, bands at 7 k-points): 58 s on 16 vCPUs (AMD EPYC)."]}}